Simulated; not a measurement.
{"formula": "Mg3In2F8", "space_group": "C2/m", "property": "spin–orbit splittings at the band edges", "method": {"name": "r²SCAN with spin–orbit coupling", "program": "dft", "known_error": "In our tests on 11 semiconductors with no atom heavier than tellurium, r²SCAN's split-off energies were typically 5% under the measured ones (in Carrier and Wei, arXiv:cond-mat/0403409), while its gaps are usually too narrow, and its spin splittings have had only one test against measurement (Sakano et al., arXiv:1205.3005)."}, "notes": ["The bands, and so the gap, were made self-consistent with spin–orbit coupling, with no atom moved.", "The crystal has an inversion, which with time reversal keeps every level twofold, so no band's spins are split.", "Coordinates of k are in the reciprocal axes of the conventional cell.", "The remaining notes are on the crystal's structure and ground state.", "The gap of a halide in r²SCAN+rVV10 is typically 25 to 35% too narrow, by our tests."], "values": {"r²SCAN_gap_without_the_coupling_eV": 2.95, "r²SCAN_gap_with_the_coupling_eV": 2.93, "valence_top_at": "Γ", "conduction_bottom_at": "zone-boundary point k = (0.5, 0.5, −0.5)", "valence_spin_splitting_meV": 0, "valence_spin_splitting_coefficient_α_eV_Å": 0, "conduction_spin_splitting_meV": 0, "conduction_spin_splitting_coefficient_α_eV_Å": 0}, "structure": {"cell": {"a": 14.447, "b": 5.971, "c": 5.167, "beta": 109.3}, "sites": [["Mg", "2a", 0, 0, 0], ["Mg", "4h", 0, 0.2558, 0.5], ["In", "4i", 0.3115, 0, 0.8328], ["F", "4i", 0.071, 0, 0.3971], ["F", "4i", 0.4184, 0, 0.5617], ["F", "8j", 0.076, 0.2389, 0.8963]], "relaxed_in": "r²SCAN+rVV10", "starting_structure": "a calculated one from the Alexandria database"}, "ground_state": {"method": "r²SCAN+rVV10", "program": "dft", "energy_above_hull_meV_per_atom": 83, "magnetic_order": "none"}, "notes_on_the_results": {"notes": ["Without the coupling, neither edge is a threefold level that lies clear of the other bands, so no split-off energy is given."]}, "run_times": {"this_property": ["r²SCAN single point, 2 runs (13 atoms): 9 s (48 k-points) and 13 s (200 k-points) on 4 vCPUs (AMD EPYC).", "r²SCAN single point with band energies (13 atoms, 48 k-points, bands at 105 k-points): 11 s on 16 vCPUs (AMD EPYC).", "r²SCAN single point with band energies, 3 runs (13 atoms, 48 k-points): from 9 s (bands at 15 k-points) to 12 s (bands at 45 k-points) on 4 vCPUs (AMD EPYC), summing to 32 s.", "r²SCAN+SOC single point with band energies (13 atoms, 48 k-points, with a search for the band edges over many further k-points): 11 s on 16 vCPUs (AMD EPYC).", "Together these used 9.5 vCPU-minutes."]}}